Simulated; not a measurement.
{"series": "A vacancy of O (4-fold in the interior), in a stack of monoclinic HfO₂(010) between W(110) electrodes, by its depth", "what_changes": "its depth", "about": "These values are gathered from the members' own records, and the series may have further members that aren't given here. A pair of members is compared in the methods that have both. The methods disagree on it if two put it in opposite orders, each by more than any stated margin, and it's otherwise too close to tell if one is within that margin. Signs are counted likewise. A percentage is null where the mean size is within the margin. Agreement between methods doesn't show that they're right.", "quantities": [{"quantity": "the formation energy at the electrode's Fermi level, with atoms from their elements, in eV", "methods_and_checks": ["Plane-wave PAW DFT, with waves that fade out about a cutoff of 510 eV and end at 561, a shifted 2×2×1 k-mesh and 0.2 eV of Gaussian smearing, extrapolated to none. The meta-GGA r²SCAN relaxed all the atoms, and so did the screened hybrid HSE06 for a defect that was put over 3.5 Å into the oxide. The other values, with the meta-GGA LAK's and the GGA PBEsol's, are single points on r²SCAN's structures. Each functional's last run had a search for lower electronic states, and a free spin unless a note says otherwise. A hybrid gives the oxide the widest gap of these, and is the least suited to the metal. Against 10 measured barriers for electrons, in stacks with stoichiometric interfaces, HSE06 was 1.34 eV off on average (42% of their size), mostly too low. That failed our check, as it did no better between like cases than predicting no change. Against 8 measured barriers for electrons, in stacks with oxidised interfaces, HSE06 was 0.80 eV off on average (25% of their size), mostly too low. That failed our check, as it did no better between like cases than predicting no change. A defect's shift of the barrier had the measured sign in 9 of 9 cases in HSE06, as a median over sites, though 7 of those medians were under 0.1 eV. No formation energy or size of a shift was checked. The cell is neutral, so any charge on the defect comes from the electrodes, whose Fermi level sets it. Every value is for this cell's 9.4 × 10¹³ defects per cm², with no correction to a lone defect. Inside the oxide that density favours smaller charges, lowers a positive defect's levels and raises a negative one's. No value has vibrations or temperature."], "members": [{"member": "1.7 Å from the electrode's outer plane at interface 1, where O77 had two W and one Hf", "HSE06": 4.28, "LAK": 4.46, "r²SCAN": 4.59, "PBEsol": 4.48}, {"member": "1.3 Å from the electrode's outer plane at interface 2, where O241 had three W and one Hf", "note": "In r²SCAN the bonding also changed over 5 Å from the defect (W6–O243 and Hf230–O243), which is particular to this model, and the bands' shifts include that dipole. Atoms there moved by up to 0.9 Å, so in another cell the energy could differ by half an eV or more. The barrier's shift is this form's, and not the defect's in general. In r²SCAN another form, in which no atom has left its site, is as low, within 0.01 eV, and at this cell's density shifts it by +0.03 eV instead of −0.11.", "HSE06": 4.45, "LAK": 4.44, "r²SCAN": 4.6, "PBEsol": 4.5}], "agreement": {"margin": 0.05, "all methods": {"on_each_member's_sign": {"agree": 2, "disagree": 0}, "on_each_pair's_order": {"agree": 0, "disagree": 0, "too_close_to_tell": 1}}, "LAK against HSE06": {"on_each_member's_sign": {"agree": 2, "disagree": 0}, "on_each_pair's_order": {"agree": 0, "disagree": 0, "too_close_to_tell": 1}, "mean_difference": 0.085, "mean_absolute_difference_as_percent_of_the_mean_size": 2.2, "mean_absolute_difference_in_changes_between_members_as_percent_of_their_mean_size": 111.8}, "r²SCAN against HSE06": {"on_each_member's_sign": {"agree": 2, "disagree": 0}, "on_each_pair's_order": {"agree": 0, "disagree": 0, "too_close_to_tell": 1}, "mean_difference": 0.23, "mean_absolute_difference_as_percent_of_the_mean_size": 5.3, "mean_absolute_difference_in_changes_between_members_as_percent_of_their_mean_size": 94.1}, "PBEsol against HSE06": {"on_each_member's_sign": {"agree": 2, "disagree": 0}, "on_each_pair's_order": {"agree": 0, "disagree": 0, "too_close_to_tell": 1}, "mean_difference": 0.125, "mean_absolute_difference_as_percent_of_the_mean_size": 2.9, "mean_absolute_difference_in_changes_between_members_as_percent_of_their_mean_size": 88.2}}}, {"quantity": "the shift of the electron barrier at the nearer interface, in eV", "methods_and_checks": ["Plane-wave PAW DFT, with waves that fade out about a cutoff of 510 eV and end at 561, a shifted 2×2×1 k-mesh and 0.2 eV of Gaussian smearing, extrapolated to none. The meta-GGA r²SCAN relaxed all the atoms, and so did the screened hybrid HSE06 for a defect that was put over 3.5 Å into the oxide. The other values, with the meta-GGA LAK's and the GGA PBEsol's, are single points on r²SCAN's structures. Each functional's last run had a search for lower electronic states, and a free spin unless a note says otherwise. A hybrid gives the oxide the widest gap of these, and is the least suited to the metal. Against 10 measured barriers for electrons, in stacks with stoichiometric interfaces, HSE06 was 1.34 eV off on average (42% of their size), mostly too low. That failed our check, as it did no better between like cases than predicting no change. Against 8 measured barriers for electrons, in stacks with oxidised interfaces, HSE06 was 0.80 eV off on average (25% of their size), mostly too low. That failed our check, as it did no better between like cases than predicting no change. A defect's shift of the barrier had the measured sign in 9 of 9 cases in HSE06, as a median over sites, though 7 of those medians were under 0.1 eV. No formation energy or size of a shift was checked. The cell is neutral, so any charge on the defect comes from the electrodes, whose Fermi level sets it. Every value is for this cell's 9.4 × 10¹³ defects per cm², with no correction to a lone defect. Inside the oxide that density favours smaller charges, lowers a positive defect's levels and raises a negative one's. No value has vibrations or temperature."], "members": [{"member": "1.7 Å from the electrode's outer plane at interface 1, where O77 had two W and one Hf", "HSE06": 0.0, "LAK": 0.02, "r²SCAN": 0.01, "PBEsol": 0.01}, {"member": "1.3 Å from the electrode's outer plane at interface 2, where O241 had three W and one Hf", "note": "In r²SCAN the bonding also changed over 5 Å from the defect (W6–O243 and Hf230–O243), which is particular to this model, and the bands' shifts include that dipole. Atoms there moved by up to 0.9 Å, so in another cell the energy could differ by half an eV or more. The barrier's shift is this form's, and not the defect's in general. In r²SCAN another form, in which no atom has left its site, is as low, within 0.01 eV, and at this cell's density shifts it by +0.03 eV instead of −0.11.", "HSE06": -0.11, "LAK": -0.1, "r²SCAN": -0.11, "PBEsol": -0.11}], "agreement": {"margin": 0.02, "all methods": {"on_each_member's_sign": {"agree": 1, "disagree": 0, "too_close_to_tell": 1}, "on_each_pair's_order": {"agree": 1, "disagree": 0}}, "LAK against HSE06": {"on_each_member's_sign": {"agree": 1, "disagree": 0, "too_close_to_tell": 1}, "on_each_pair's_order": {"agree": 1, "disagree": 0}, "mean_difference": 0.015, "mean_absolute_difference_as_percent_of_the_mean_size": 27.3, "mean_absolute_difference_in_changes_between_members_as_percent_of_their_mean_size": 9.1}, "r²SCAN against HSE06": {"on_each_member's_sign": {"agree": 1, "disagree": 0, "too_close_to_tell": 1}, "on_each_pair's_order": {"agree": 1, "disagree": 0}, "mean_difference": 0.005, "mean_absolute_difference_as_percent_of_the_mean_size": 9.1, "mean_absolute_difference_in_changes_between_members_as_percent_of_their_mean_size": 9.1}, "PBEsol against HSE06": {"on_each_member's_sign": {"agree": 1, "disagree": 0, "too_close_to_tell": 1}, "on_each_pair's_order": {"agree": 1, "disagree": 0}, "mean_difference": 0.005, "mean_absolute_difference_as_percent_of_the_mean_size": 9.1, "mean_absolute_difference_in_changes_between_members_as_percent_of_their_mean_size": 9.1}}}]}